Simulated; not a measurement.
{"series": "Core levels after adsorption of compounds of S on bare NiSi(010), in the setting Pnma, whose b is the shortest axis", "what_changes": "the ligands", "about": "These values are gathered from the members' own records, and the series may have further members that aren't given here. A pair of members is compared in the methods that have both. The methods disagree on it if two put it in opposite orders, each by more than any stated margin, and it's otherwise too close to tell if one is within that margin. Signs are counted likewise. A percentage is null where the mean size is within the margin. Agreement between methods doesn't show that they're right.", "quantities": [{"quantity": "shift of the named atom's line from the free molecule's, in eV", "methods_and_checks": ["Plane-wave PAW DFT in VASP 6.6.1, as the difference of total energies with and without a core hole, corrected on a surface for the hole's periodic images. Each functional takes the same structure, which r²SCAN+rVV10 in our DFT code relaxed, mostly from a learned potential's proposal. Each element's binding energies are tied to one measured line, so the functionals' agreement on their size shows little, and it's their changes between members that test them. The runs have a frozen core, and on our test molecules r²SCAN's 2p shifts of Al, Si, P and S were on average 6 to 7% larger than all-electron PySCF's, by up to 0.6 eV, and some metals' were off by as large a share or more. A small shift whose initial- and final-state parts nearly cancel can be off by a larger one. A member with unlike atoms of an element gives the sort that its note names. Unless the quantity names an element, that atom can be of another element from one member to the next, as the one that binds comes first. Outside metals each face has its own zero, its vacuum level, so a change of binding energy between faces includes that of their potentials, and spectra wouldn't show it as it stands. Members can differ in their site and coverage, and their own records have the known errors."], "members": [{"member": "SOCl2", "note": "2p3/2 of Cl in SOCl2, bonded to S, and to Ni of the surface; counted from free SOCl2's Cl bonded to S; its sort is unchecked against measurements", "r²SCAN": -3.62, "RPBE": -3.65, "PBEsol": -3.5}, {"member": "SF4", "note": "2p3/2 of S in SF4, bonded to 4 F, and to 2 Si of the surface; counted from free SF4's S bonded to 4 F; its sort is unchecked against measurements", "r²SCAN": -5.73, "RPBE": -5.69, "PBEsol": -5.58}], "agreement": {"margin": 0.1, "all methods": {"on_each_member's_sign": {"agree": 2, "disagree": 0}, "on_each_pair's_order": {"agree": 1, "disagree": 0}}, "RPBE against r²SCAN": {"on_each_member's_sign": {"agree": 2, "disagree": 0}, "on_each_pair's_order": {"agree": 1, "disagree": 0}, "mean_difference": 0.005, "mean_absolute_difference_as_percent_of_the_mean_size": 0.7, "mean_absolute_difference_in_changes_between_members_as_percent_of_their_mean_size": 3.3}, "PBEsol against r²SCAN": {"on_each_member's_sign": {"agree": 2, "disagree": 0}, "on_each_pair's_order": {"agree": 1, "disagree": 0}, "mean_difference": 0.135, "mean_absolute_difference_as_percent_of_the_mean_size": 2.9, "mean_absolute_difference_in_changes_between_members_as_percent_of_their_mean_size": 1.4}}}, {"quantity": "S 2p3/2 binding energy from the Fermi level, in eV", "methods_and_checks": ["Plane-wave PAW DFT in VASP 6.6.1, as the difference of total energies with and without a core hole, corrected on a surface for the hole's periodic images. Each functional takes the same structure, which r²SCAN+rVV10 in our DFT code relaxed, mostly from a learned potential's proposal. Each element's binding energies are tied to one measured line, so the functionals' agreement on their size shows little, and it's their changes between members that test them. The runs have a frozen core, and on our test molecules r²SCAN's 2p shifts of Al, Si, P and S were on average 6 to 7% larger than all-electron PySCF's, by up to 0.6 eV, and some metals' were off by as large a share or more. A small shift whose initial- and final-state parts nearly cancel can be off by a larger one. A member with unlike atoms of an element gives the sort that its note names. Unless the quantity names an element, that atom can be of another element from one member to the next, as the one that binds comes first. Outside metals each face has its own zero, its vacuum level, so a change of binding energy between faces includes that of their potentials, and spectra wouldn't show it as it stands. Members can differ in their site and coverage, and their own records have the known errors."], "members": [{"member": "SOCl2", "note": "2p3/2 of S in SOCl2, bonded to O and 2 Cl, and to Si of the surface; its sort is unchecked against measurements", "r²SCAN": 164.03, "RPBE": 163.97, "PBEsol": 164.05}, {"member": "SF4", "note": "2p3/2 of S in SF4, bonded to 4 F, and to 2 Si of the surface; its sort is unchecked against measurements", "r²SCAN": 166.96, "RPBE": 166.77, "PBEsol": 166.74}], "agreement": {"margin": 0.1, "all methods": {"on_each_member's_sign": {"agree": 2, "disagree": 0}, "on_each_pair's_order": {"agree": 1, "disagree": 0}}, "RPBE against r²SCAN": {"on_each_member's_sign": {"agree": 2, "disagree": 0}, "on_each_pair's_order": {"agree": 1, "disagree": 0}, "mean_difference": -0.125, "mean_absolute_difference_as_percent_of_the_mean_size": 0.1, "mean_absolute_difference_in_changes_between_members_as_percent_of_their_mean_size": 4.4}, "PBEsol against r²SCAN": {"on_each_member's_sign": {"agree": 2, "disagree": 0}, "on_each_pair's_order": {"agree": 1, "disagree": 0}, "mean_difference": -0.1, "mean_absolute_difference_as_percent_of_the_mean_size": 0.1, "mean_absolute_difference_in_changes_between_members_as_percent_of_their_mean_size": 8.2}}}, {"quantity": "shift from the substrate's own line, of a surface atom that the species has changed, in eV", "methods_and_checks": ["Plane-wave PAW DFT in VASP 6.6.1, as the difference of total energies with and without a core hole, corrected on a surface for the hole's periodic images. Each functional takes the same structure, which r²SCAN+rVV10 in our DFT code relaxed, mostly from a learned potential's proposal. Each element's binding energies are tied to one measured line, so the functionals' agreement on their size shows little, and it's their changes between members that test them. The runs have a frozen core, and on our test molecules r²SCAN's 2p shifts of Al, Si, P and S were on average 6 to 7% larger than all-electron PySCF's, by up to 0.6 eV, and some metals' were off by as large a share or more. A small shift whose initial- and final-state parts nearly cancel can be off by a larger one. A member with unlike atoms of an element gives the sort that its note names. Unless the quantity names an element, that atom can be of another element from one member to the next, as the one that binds comes first. Outside metals each face has its own zero, its vacuum level, so a change of binding energy between faces includes that of their potentials, and spectra wouldn't show it as it stands. Members can differ in their site and coverage, and their own records have the known errors."], "members": [{"member": "SOCl2", "note": "2p3/2 of surface Ni bonded to 4 Si, and to Cl of the species; its sort is unchecked against measurements", "r²SCAN": -0.81, "RPBE": -0.79, "PBEsol": -0.78}, {"member": "SF4", "note": "2p3/2 of surface Ni bonded to 4 Si, and to F of the species; its sort is unchecked against measurements", "r²SCAN": -0.93, "RPBE": -0.92, "PBEsol": -0.91}], "agreement": {"margin": 0.1, "all methods": {"on_each_member's_sign": {"agree": 2, "disagree": 0}, "on_each_pair's_order": {"agree": 1, "disagree": 0}}, "RPBE against r²SCAN": {"on_each_member's_sign": {"agree": 2, "disagree": 0}, "on_each_pair's_order": {"agree": 1, "disagree": 0}, "mean_difference": 0.015, "mean_absolute_difference_as_percent_of_the_mean_size": 1.7, "mean_absolute_difference_in_changes_between_members_as_percent_of_their_mean_size": 8.3}, "PBEsol against r²SCAN": {"on_each_member's_sign": {"agree": 2, "disagree": 0}, "on_each_pair's_order": {"agree": 1, "disagree": 0}, "mean_difference": 0.025, "mean_absolute_difference_as_percent_of_the_mean_size": 2.9, "mean_absolute_difference_in_changes_between_members_as_percent_of_their_mean_size": 8.3}}}]}